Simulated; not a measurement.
{"formula": "Mn2NiGe2", "space_group": "Pmc2_1", "property": "a calculation that gave no result", "of": {"calculation": "magnetocrystalline anisotropy", "settings": {"functional": "r2SCAN", "self-consistent": false}}, "method": {"name": "magnetocrystalline anisotropy, for the crystal as relaxed in r²SCAN", "program": "dft"}, "notes": ["The remaining notes are on the crystal's structure and ground state.", "A non-collinear magnetic order, of which none was calculated, may be lower.", "r²SCAN can give a metal moments that are too large, or that the real one lacks, and can choose the wrong order.", "r²SCAN's large moments on Mn made several metals' volumes over 5% too large in our tests."], "structure": {"cell": {"a": 3.932, "b": 7.148, "c": 5.104}, "sites": [["Mn", "2a", 0, 0.0105, 0], ["Mn", "2a", 0, 0.3509, 0.2293], ["Ni", "2b", 0.5, 0.455, 0.5051], ["Ge", "2a", 0, 0.3093, 0.7348], ["Ge", "2b", 0.5, 0.1455, 0.262]], "relaxed_in": "r²SCAN", "starting_structure": "a calculated one from the Open Quantum Materials Database"}, "ground_state": {"method": "r²SCAN", "program": "dft", "energy_above_hull_meV_per_atom": 144, "magnetic_order": "antiferromagnetic"}, "notes_on_the_results": {"notes": ["The anisotropy is not settled, since the spins' response to spin–orbit coupling comes out unstable. An unstable response may be the method's fault, or the calculated collinear order may be no minimum.", "The remaining notes are on the crystal's structure and ground state.", "The crystal's relaxation began in space group Pmma with 10 atoms in the primitive cell, and didn't keep that symmetry.", "Against the structure on which the magnetic orders were first compared, the lowest one's relaxation shifts atoms by up to 0.33 Å."]}, "run_times": {"this_calculation": ["r²SCAN single point with force-theorem magnetic anisotropy, stopped by an error, 3 runs (10 atoms, 360 k-points, spin-polarised): 2.2 to 4.4 min each on 16 vCPUs (AMD EPYC), summing to 9.5 min."]}}